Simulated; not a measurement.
{"formula": "CsLiPb2Br6", "space_group": "R3", "property": "effective masses", "method": {"name": "r²SCAN+rVV10 without spin–orbit coupling or phonons, as the bare bands' conductivity masses, averaged over each edge's carriers at 300 K", "program": "The DFT code and BoltzTraP2 26.3.1", "known_error": "Without spin–orbit coupling, masses in compounds of Tl, Pb, Bi, Po or At can be far off, and in our tests on two lead chalcogenides were about four times the measured ones or more."}, "notes": ["A carrier's mass is the harmonic mean over directions.", "The distance to the next band is the least at one k-point, among the states within 0.1 eV of the edge.", "Spin–orbit coupling on its heavy atoms can change the masses markedly.", "Coordinates of k are in the reciprocal axes of the conventional cell.", "The remaining notes are on the crystal's structure and ground state.", "Without spin–orbit coupling, the gap in r²SCAN+rVV10 of a halide of Tl or Pb is typically about 10% too narrow.", "With spin–orbit coupling a gap in r²SCAN+rVV10 is usually too narrow, so it needn't be nearer the real one than the gap without."], "structure": {"cell": {"a": 7.672, "c": 20.8}, "sites": [["Cs", "3a", 0, 0, 0], ["Li", "3a", 0, 0, 0.4533], ["Pb", "3a", 0, 0, 0.264], ["Pb", "3a", 0, 0, 0.7861], ["Br", "9b", 0.0014, 0.319, 0.5299], ["Br", "9b", 0.0177, 0.5669, 0.0357]], "relaxed_in": "r²SCAN+rVV10", "starting_structure": "a calculated one from the Alexandria database"}, "values": {"electron_mass_mₑ": 0.73, "electron_masses_by_direction_mₑ": {"in the ab plane": 1.0, "along c": 0.48}, "electron_density_of_states_mass_mₑ": 2.3, "effective_density_of_conduction_states_at_300_K_per_cm3": 8.8e+19, "conduction_bottom_at": "near k = (0.14, −0.13, 0.62)", "distance_to_the_next_conduction_band_eV": 0.03, "hole_mass_mₑ": 0.68, "hole_masses_by_direction_mₑ": {"in the ab plane": 0.76, "along c": 0.56}, "hole_density_of_states_mass_mₑ": 0.65, "effective_density_of_valence_states_at_300_K_per_cm3": 1.3e+19, "valence_top_at": "Γ", "distance_to_the_next_valence_band_eV": 0.88}, "ground_state": {"method": "r²SCAN+rVV10", "program": "dft", "energy_above_hull_meV_per_atom": 85, "magnetic_order": "none"}, "run_times": {"this_property": ["r²SCAN+rVV10 single point with band energies, 2 runs (10 atoms, 3×3×3 k-mesh): 8 s (bands at 1 k-point) and 21 s (bands at 35 k-points) on 4 vCPUs (Intel Xeon).", "r²SCAN+rVV10 single point with band energies, 5 runs (10 atoms, 3×3×3 k-mesh): from 4 s (bands at 47 k-points) to 40 s (bands at 320 k-points) on 16 vCPUs, summing to 2.0 min.", "BoltzTraP2, band interpolation and Boltzmann transport (10 atoms, 4 bands, 560 irreducible k-points): 25 s on 4 vCPUs (Intel Xeon).", "Together these used 35 vCPU-minutes."]}}